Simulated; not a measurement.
{"material": "amorphous SiO₂/largely crystalline HfO₂ with an oxide layer of 50% La and 50% Lu, at 3.6×10¹⁴ cations/cm²", "family": "thinner and thicker dipole layers between amorphous silica and largely crystalline hafnia", "design": {"dopant": "Lu", "codopant": "La", "share": 50, "cations": 4}, "added_cations_1e14_per_cm2": {"La": 1.81, "Lu": 1.81}, "method": "Learned potentials made this structure. NEP89 quenched the two films, and PET-MAD relaxed them, and then, with every mass set to 25 u, melted the middle of the stack at 5000 K, held it at 3200 K for 4.5 ps, cooled it to 1400 K in 9 ps and then to 100 K, and relaxed it. r²SCAN at 500 eV (PAW, Γ point, dipole correction) then relaxed it for up to 12 steps, towards 0.12 eV/Å. Atoms tagged 0 stayed where the potentials put them, and those tagged 2 moved as one body. The undoped stacks' and crystalline oxides' values were calculated beforehand in the DFT code, with the same PAW files. A threshold shift is the vacuum step of a blank, which is the same stack with a layer of HfO₂, less this stack's. The blank's layer has as many cations as this one. What HSE06 adds to the blank is taken from a blank with eight. No cell was tested for whether bonds still join the silica to the hafnia.", "check_against_measurements": "At this dose the method failed its check. With La, Al and Y, mean shifts from the blank were 0.165 V off, where predicting no shift gives 0.166, though the three came out in the measured order. From the stack with no layer, which wasn't the check's zero, they were 0.05 V off. The measured values were interpolated or scaled from other doses, and the other elements and quantities are unchecked at this one. Measured with La alone, in other stacks: −55 mV for each 10¹⁴/cm² (Suarez-Segovia et al., IEEE Electron Device Letters), and −0.35 V from a cap of unknown dose (Sato et al., VLSI Symposium 2008). No measured shift was compared for Lu.", "limits": "There is no silicon channel, gate metal or fixed charge, and the layer was put at the interface by hand. The potentials have no explicit long-range electrostatics. PET-MAD's energies favour large dipoles more than r²SCAN's do, so it probably exaggerates differences between layers. The slab's free faces can set its gap. The melt's height is fixed by an assumed volume for each oxide, which the added thickness mostly repeats.", "note": "This is one small glass. Its step scatters from glass to glass by 0.6 to 1.2 V, depending on the layer, so only the mean of many is a prediction. A state's shares are as the DFT code divides it among the atoms, and another division would give other shares.", "zero_of_the_shifts": "The blank only adds HfO₂ to HfO₂, which should shift nothing, yet its vacuum step lies 0.21 ± 0.05 V from that of the stack with no layer, for an unknown cause. So the zero of these shifts is unsure by about that much, and those from the blank were mostly more negative than the measured ones.", "threshold_shift_of_all_cells_V": {"mean": -0.319, "standard_error": 0.07, "cells": 128, "mean_from_the_stack_with_no_layer": -0.106}, "r2SCAN": {"vacuum_step_hafnia_less_silica_eV": -0.47, "slab_gap_eV": 4.514, "highest_filled_state_shares": {"O": 0.95, "Si": 0.01, "Hf": 0.02, "La": 0.01, "Lu": 0.0}, "lowest_empty_state_shares": {"O": 0.48, "Si": 0.01, "Hf": 0.5, "La": 0.01, "Lu": 0.01}, "threshold_shift_V": -0.918, "largest_force_left_eV_per_angstrom": 0.178, "dopants": {"La": {"effective_coordination_number": 5.38, "oxygen_bond_angstrom": 2.428, "share_of_its_oxygens_on_Si": 0.27, "share_of_its_oxygens_on_Hf": 0.82}, "Lu": {"effective_coordination_number": 4.7, "oxygen_bond_angstrom": 2.156, "share_of_its_oxygens_on_Si": 0.5, "share_of_its_oxygens_on_Hf": 0.62}}, "Si_O_Si_bridges": 43, "oxygens_on_one_Si": 10, "O_O_bonds": 0}, "structure_from_the_learned_potentials": {"cell_angstrom": [10.5, 10.5, 28.0], "elements": "O O Si O Si O O O O O Si Si O O O O O O O Si O O Si O O O O O Si O O O O Si O Si O Si O O Si O O O Si O O O Si O Si Si Si Si Si O O O O O O O O O Si Si Si Si O Si O Si O O O Hf O O O O O O O Hf Hf O O O O O Hf Hf O O O O O O Hf Hf O O Hf O Hf O O Hf Hf O Hf Hf O O Hf O Hf O O Hf O O O O O O Hf O Hf O O Hf O O O Hf O Hf Hf O O Hf Hf O La O Lu La Lu O O O O O", "tags": "1110110010000111110001001100101010111010100110110100000000110000011111112122121211122221112122111121111112211221122212222121222211221112112221121111111111", "positions_angstrom": [[2.133, 5.345, 14.25], [10.162, 4.424, 9.414], [2.331, 0.41, 9.431], [2.556, 7.418, 8.684], [8.619, 0.02, 13.358], [4.922, 0.954, 14.992], [2.048, 0.667, 7.857], [3.734, 3.728, 5.923], [1.43, 9.617, 9.788], [0.396, 8.59, 7.639], [4.088, 7.032, 8.334], [5.14, 9.681, 6.805], [4.251, 5.845, 7.246], [1.885, 3.584, 12.18], [5.235, 0.308, 11.983], [6.174, 2.479, 13.133], [0.581, 7.236, 10.134], [0.6, 5.718, 12.17], [7.866, 5.01, 7.534], [4.957, 4.532, 6.608], [5.914, 10.472, 8.006], [8.218, 10.488, 9.346], [1.022, 4.642, 8.497], [4.654, 8.32, 7.544], [6.613, 1.816, 10.502], [6.172, 9.079, 10.139], [7.579, 8.41, 7.835], [7.849, 2.363, 8.274], [6.33, 1.533, 14.477], [9.134, 9.117, 5.763], [5.605, 6.538, 12.249], [1.551, 3.405, 7.585], [7.498, 4.318, 9.859], [1.189, 8.236, 8.988], [7.058, 7.913, 14.736], [1.507, 6.096, 10.877], [3.884, 0.001, 9.725], [7.139, 3.821, 8.354], [2.926, 6.464, 11.646], [9.204, 5.132, 5.391], [1.178, 4.563, 13.264], [6.347, 9.361, 5.729], [3.873, 10.435, 6.132], [2.026, 5.077, 9.689], [4.845, 9.776, 10.807], [7.524, 7.031, 5.648], [7.071, 0.085, 14.132], [1.993, 1.702, 10.325], [2.306, 0.413, 6.273], [2.584, 1.175, 12.888], [7.704, 5.474, 5.986], [7.001, 9.549, 8.829], [0.225, 5.644, 5.779], [2.143, 3.384, 6.043], [7.676, 8.526, 6.21], [5.615, 3.677, 7.825], [6.231, 4.824, 5.579], [2.024, 1.841, 5.54], [4.811, 6.634, 9.708], [9.209, 2.286, 10.415], [0.423, 7.21, 5.323], [0.58, 5.734, 7.373], [1.295, 9.807, 5.608], [1.266, 4.502, 5.214], [0.193, 8.676, 6.048], [4.461, 6.973, 11.262], [8.999, 3.91, 10.421], [7.992, 1.547, 9.674], [8.825, 4.447, 11.931], [5.566, 1.884, 11.719], [4.214, 2.669, 11.363], [2.651, 2.251, 11.732], [9.265, 6.766, 20.951], [0.525, 5.118, 19.042], [7.515, 9.519, 22.724], [5.768, 8.23, 22.345], [9.321, 10.185, 17.028], [2.27, 4.246, 20.761], [3.938, 5.422, 19.142], [4.019, 1.836, 22.783], [0.422, 8.063, 18.127], [2.335, 7.342, 16.11], [7.447, 2.306, 15.398], [9.272, 2.988, 22.349], [0.517, 0.402, 21.25], [5.773, 4.238, 20.764], [0.521, 1.836, 22.778], [5.469, 5.363, 17.042], [4.092, 10.465, 19.028], [9.706, 10.434, 14.534], [9.266, 8.231, 22.343], [9.345, 9.206, 18.731], [4.013, 9.52, 22.719], [7.517, 7.079, 22.771], [9.707, 2.415, 17.82], [8.676, 1.57, 12.894], [4.077, 2.924, 18.452], [7.24, 2.944, 18.192], [7.517, 5.647, 21.245], [8.617, 3.474, 13.698], [5.303, 8.183, 16.99], [10.024, 7.4, 15.697], [5.977, 9.48, 18.557], [3.199, 7.917, 18.652], [2.28, 9.662, 18.538], [4.014, 7.081, 22.771], [4.017, 4.276, 22.716], [2.508, 4.021, 18.733], [0.254, 9.258, 15.67], [0.513, 9.522, 22.715], [4.016, 5.649, 21.245], [5.709, 4.134, 18.611], [6.447, 0.015, 16.902], [7.521, 1.834, 22.786], [4.018, 0.402, 21.257], [0.519, 4.277, 22.712], [3.836, 6.685, 17.322], [5.771, 9.489, 20.766], [2.268, 6.769, 20.947], [5.772, 2.984, 22.351], [2.27, 1.516, 20.962], [1.46, 9.045, 14.073], [5.767, 6.763, 20.954], [0.535, 0.024, 19.205], [2.265, 9.492, 20.761], [9.27, 4.241, 20.761], [2.27, 2.988, 22.347], [5.77, 1.513, 20.969], [5.83, 9.307, 15.302], [8.522, 9.194, 12.473], [9.268, 1.517, 20.965], [7.519, 0.4, 21.258], [2.336, 5.106, 17.133], [7.85, 5.202, 14.366], [10.493, 3.804, 14.059], [2.266, 8.233, 22.34], [1.916, 10.206, 16.57], [8.104, 1.355, 17.262], [0.516, 5.651, 21.239], [7.522, 4.275, 22.719], [9.261, 9.492, 20.764], [9.138, 4.109, 18.637], [0.642, 6.347, 17.048], [0.518, 7.081, 22.767], [7.544, 6.435, 16.436], [9.454, 5.2, 17.007], [2.922, 0.091, 14.568], [7.842, 6.945, 12.732], [2.648, 7.366, 13.95], [4.069, 8.553, 11.479], [4.151, 8.838, 14.418], [7.621, 8.196, 18.436], [7.482, 5.32, 19.11], [7.632, 0.254, 19.108]]}, "structure_after_r2SCAN": {"cell_angstrom": [10.5, 10.5, 28.0], "elements": "O O Si O Si O O O O O Si Si O O O O O O O Si O O Si O O O O O Si O O O O Si O Si O Si O O Si O O O Si O O O Si O Si Si Si Si Si O O O O O O O O O Si Si Si Si O Si O Si O O O Hf O O O O O O O Hf Hf O O O O O Hf Hf O O O O O O Hf Hf O O Hf O Hf O O Hf Hf O Hf Hf O O Hf O Hf O O Hf O O O O O O Hf O Hf O O Hf O O O Hf O Hf Hf O O Hf Hf O La O Lu La Lu O O O O O", "tags": "1110110010000111110001001100101010111010100110110100000000110000011111112122121211122221112122111121111112211221122212222121222211221112112221121111111111", "positions_angstrom": [[1.879, 5.281, 14.393], [10.166, 4.433, 9.408], [2.356, 0.395, 9.447], [2.556, 7.418, 8.684], [8.814, -0.382, 13.3], [5.218, 0.681, 15.152], [2.048, 0.667, 7.857], [3.734, 3.728, 5.923], [1.419, 9.619, 9.787], [0.396, 8.59, 7.639], [4.088, 7.032, 8.334], [5.14, 9.681, 6.805], [4.251, 5.845, 7.246], [2.184, 3.56, 12.293], [5.297, 0.154, 12.003], [6.423, 2.176, 13.23], [0.608, 7.207, 10.144], [0.603, 5.496, 12.102], [7.866, 5.01, 7.534], [4.957, 4.532, 6.608], [5.914, 10.472, 8.006], [8.253, 10.456, 9.302], [1.022, 4.642, 8.497], [4.654, 8.32, 7.544], [6.726, 1.73, 10.565], [6.185, 9.026, 10.113], [7.579, 8.41, 7.835], [7.849, 2.363, 8.274], [6.606, 1.159, 14.547], [9.134, 9.117, 5.763], [5.52, 6.39, 12.323], [1.551, 3.405, 7.585], [7.53, 4.289, 9.864], [1.189, 8.236, 8.988], [7.411, 7.49, 14.788], [1.508, 6.035, 10.867], [3.896, -0.091, 9.724], [7.139, 3.821, 8.354], [2.932, 6.35, 11.641], [9.204, 5.132, 5.391], [1.186, 4.402, 13.238], [6.347, 9.361, 5.729], [3.873, 10.435, 6.132], [2.05, 5.049, 9.666], [4.854, 9.677, 10.803], [7.524, 7.031, 5.648], [7.269, -0.298, 14.092], [2.124, 1.658, 10.424], [2.306, 0.413, 6.273], [2.753, 1.078, 13.005], [7.704, 5.474, 5.986], [7.001, 9.549, 8.829], [0.225, 5.644, 5.779], [2.143, 3.384, 6.043], [7.676, 8.526, 6.21], [5.615, 3.677, 7.825], [6.231, 4.824, 5.579], [2.024, 1.841, 5.54], [4.828, 6.572, 9.687], [9.302, 2.229, 10.332], [0.423, 7.21, 5.323], [0.58, 5.734, 7.373], [1.295, 9.807, 5.608], [1.266, 4.502, 5.214], [0.193, 8.676, 6.048], [4.474, 6.855, 11.244], [9.035, 3.838, 10.398], [8.05, 1.506, 9.65], [8.849, 4.222, 11.943], [5.715, 1.714, 11.809], [4.394, 2.558, 11.487], [2.827, 2.152, 11.846], [9.788, 6.034, 20.937], [1.045, 4.315, 19.117], [8.038, 8.787, 22.711], [6.291, 7.498, 22.331], [9.756, 9.644, 17.03], [2.792, 3.515, 20.748], [4.446, 4.794, 19.127], [4.542, 1.104, 22.77], [0.856, 7.49, 17.728], [3.043, 6.858, 15.98], [7.81, 1.869, 15.4], [9.794, 2.256, 22.336], [1.04, -0.329, 21.237], [6.296, 3.506, 20.751], [1.044, 1.105, 22.764], [5.982, 4.782, 17.052], [4.593, 9.786, 19.008], [9.899, 9.982, 14.488], [9.789, 7.499, 22.33], [9.879, 8.567, 18.678], [4.535, 8.789, 22.705], [8.039, 6.347, 22.758], [10.181, 1.898, 17.638], [8.881, 1.16, 12.811], [4.539, 2.343, 18.349], [7.714, 2.273, 18.292], [8.04, 4.916, 21.231], [8.728, 3.074, 13.642], [5.756, 7.651, 17.016], [10.424, 6.999, 15.348], [6.499, 8.903, 18.564], [3.575, 7.253, 18.635], [2.776, 9.027, 18.464], [4.537, 6.349, 22.757], [4.54, 3.544, 22.703], [2.976, 3.471, 18.68], [0.572, 8.862, 15.593], [1.036, 8.79, 22.702], [4.538, 4.918, 21.231], [6.189, 3.49, 18.596], [6.883, -0.483, 16.915], [8.044, 1.102, 22.772], [4.541, -0.329, 21.243], [1.042, 3.545, 22.699], [4.328, 6.085, 17.324], [6.294, 8.757, 20.753], [2.791, 6.037, 20.933], [6.294, 2.253, 22.338], [2.793, 0.785, 20.949], [1.872, 8.759, 14.042], [6.29, 6.031, 20.941], [1.036, -0.689, 19.181], [2.788, 8.761, 20.747], [9.792, 3.51, 20.748], [2.793, 2.256, 22.333], [6.293, 0.782, 20.956], [6.187, 8.865, 15.366], [8.666, 8.797, 12.41], [9.791, 0.785, 20.952], [8.042, -0.332, 21.244], [2.795, 4.586, 17.068], [8.015, 4.769, 14.391], [10.611, 3.435, 13.928], [2.789, 7.501, 22.327], [2.317, 9.736, 16.547], [8.558, 0.816, 17.244], [1.039, 4.92, 21.226], [8.045, 3.543, 22.706], [9.784, 8.76, 20.751], [9.708, 3.561, 18.583], [1.155, 5.819, 16.436], [1.04, 6.349, 22.753], [7.978, 5.938, 16.512], [10.013, 4.747, 16.964], [3.259, -0.14, 14.62], [7.948, 6.586, 12.774], [3.105, 7.136, 13.89], [4.089, 8.434, 11.452], [4.537, 8.636, 14.374], [8.121, 7.595, 18.388], [8.012, 4.688, 19.063], [8.166, -0.395, 19.096]]}, "run_times": ["melt and quench of 2 cells with the learned potential PET-MAD, 64 runs (154 atoms): 2,233 to 4,545 s each on 4 vCPUs (AMD EPYC, Intel Xeon).", "r²SCAN relaxation, 128 runs (154 atoms): 103 to 852 s each on 16 vCPUs (AMD EPYC, Intel Xeon).", "HSE06 single point, 4 runs (154 atoms): 422 to 694 s each on 16 vCPUs (AMD EPYC)."]}